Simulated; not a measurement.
{"formula": "Si2CN4", "space_group": "Aea2", "property": "a dopant's or impurity's charge states, levels and formation energy", "of": {"defect": "Be on Si's site"}, "series": ["Guests on Si's site in Si2CN4 (Aea2)", "Be on Si's site in different crystals"], "results": {"r²SCAN": {"method": {"name": "r²SCAN supercell at one k-point, searched from several starting structures in PBEsol, corrected for its size, and set against HSE06's band edges, with the energies of the states that are stable or nearly so from a larger supercell of 168 atoms", "program": "VASP 6.6.1 for the supercells and the alignment of the band edges, and our DFT code for the host's permittivities, gap in HSE06 and competing phases, with our own scripts for the search, the relaxations and the size correction", "known_error": "As it's run here, against 16 measured levels of s and p elements on a site (12 in Si or Ge), this method was 0.09 eV off on average, or 7% of the gap (34% at worst), where guessing mid-gap is 31% off. That passed our mark. It gave no value for 2 more. The tests of the method as it's run here weren't blind: the calculation, and our rules for which values count, were refined after results on those cases had been seen, though nothing was fitted to them. Localised holes have come out as much as 0.8 eV too deep, which for Zn in Ga₂O₃ was 108% of the measured depth. Formation energies were checked only for 8 interstitial 3d metals in Si, and were 0.43 eV (16%) from measured ones on average, and mostly too low.", "formation_energies": "They are VASP's, all lowered by 0.03 eV, which is our DFT code's difference from it on single points at a charge of −2, each with its own elements. That is because VASP's PAW files here are lighter."}, "values": {"host_band_gap_in_HSE06_eV": 5.77, "stable_charges": [0, -1, -2], "further_charges_may_be_stable": true, "transition_levels": [{"charges": "0/-1", "above_valence_band_eV": null, "below_conduction_band_eV": null}, {"charges": "-1/-2", "rests_on": "the carrier's orbital in the distorted cell without it, which avoids self-interaction", "above_valence_band_eV": 2.54, "below_conduction_band_eV": 3.23, "kind": "hole localised at the defect"}], "formation_energy_with_fermi_level_at_valence_band_top_eV": {"0": null, "-1": 4.49, "-2": 7.03}, "formation_energy_with_fermi_level_in_mid_gap_eV": 1.26, "growth_for_these_energies": {"chemical_potentials_from_elements_at_0_K_eV": {"Be": -2.6, "Si": -2.98}, "in_equilibrium_with": ["the phases into which the crystal would decompose, in its place", "solid Si₃N₄ from the Materials Project", "solid BeSiN₂ from the Materials Project"]}, "unpaired_electrons": {"-1": 1, "-2": 0}, "capture_of_a_carrier": {"charge_before": -1, "captures": "electron", "zero_phonon_line_eV": 3.23, "relaxation_energy_eV": 0.73, "mean_phonon_energy_meV": 113, "huang_rhys_factor": 6.5, "classical_barrier_to_nonradiative_capture_eV": 2.13, "emission_peak_if_radiative_eV": 2.5, "emission_width_at_300_K_eV": 0.69}}, "bader_charges": {"method": "Bader's partition of r²SCAN's density in our DFT code, on VASP's structures and spins, in units of e. They are usually much smaller than formal charges.", "by_the_cell's_charge": {"+2": {"guest": 1.75, "atom_that_it_replaces": 3.25, "nearest_neighbours": [{"element": "N", "count": 3, "mean_charge": -1.64, "in_the_perfect_crystal": -2.21}]}, "−2": {"guest": 1.75, "atom_that_it_replaces": 3.25, "nearest_neighbours": [{"element": "N", "count": 4, "mean_charge": -2.2, "in_the_perfect_crystal": -2.26}]}}}, "second_code": {"method": "Our DFT code repeated the stable states in r²SCAN as single points on VASP's structures and spins, with its own PAW files and its own energies of the elements. It then searched each for a lower electronic state, with the spin free and the atoms held. The structures, the band edges, any change in a larger supercell and any hydrogen-like estimate are taken from the first calculation, so those aren't checked. For a localised carrier only the closed shell at its structure was repeated, since its energy is taken from that.", "levels_above_valence_band": {"(−1/−2)": {"VASP_eV": 2.54, "dft_eV": 2.52, "difference_as_percent_of_the_gap": -0.3}}, "formation_energy_from_the_elements_in_mid_gap": {"VASP_eV": 1.66, "dft_eV": 1.64, "difference_as_percent": -1.5}, "search_by_charge": {"+2": "It found no state more than 0.05 eV lower.", "−2": "It found no state more than 0.05 eV lower."}}}, "HSE06": {"method": {"name": "HSE06 supercell at one k-point, with the atoms relaxed from where r²SCAN left them after a search in PBEsol, and also from where the other hybrid did, and corrected for its size, with r²SCAN's changes of energy in a larger supercell of 168 atoms", "program": "Our DFT code, after the semilocal runs in VASP 6.6.1, with our own scripts for the search, the relaxations and the size correction", "known_error": "As it's run here, against 18 measured levels of s and p elements on a site (13 in Si or Ge), this method was 0.08 eV off on average, or 9% of the gap (36% at worst), and mostly too high, where guessing mid-gap is 32% off. That passed our mark. The tests of the method as it's run here weren't blind: the calculation, and our rules for which values count, were refined after results on those cases had been seen, though nothing was fitted to them. It usually binds a localised hole less deeply than the study in r²SCAN does."}, "values": {"host_band_gap_eV": 5.78, "stable_charges": [1, 0, -1, -2], "transition_levels": [{"charges": "+1/0", "above_valence_band_eV": 0.44, "below_conduction_band_eV": 5.35}, {"charges": "0/-1", "above_valence_band_eV": 0.97, "below_conduction_band_eV": 4.81}, {"charges": "-1/-2", "above_valence_band_eV": 1.71, "below_conduction_band_eV": 4.07}], "capture_of_a_carrier": {"charge_before": -1, "captures": "electron", "zero_phonon_line_eV": 4.07, "relaxation_energy_eV": 0.65, "mean_phonon_energy_meV": 117, "huang_rhys_factor": 5.5, "classical_barrier_to_nonradiative_capture_eV": 4.54, "emission_peak_if_radiative_eV": 3.43, "emission_width_at_300_K_eV": 0.65}}}, "DD-RSH-CAM": {"method": {"name": "DD-RSH-CAM supercell at one k-point, with the atoms relaxed from where r²SCAN left them after a search in PBEsol, and corrected for its size, with r²SCAN's changes of energy in a larger supercell of 168 atoms", "program": "Our DFT code, after the semilocal runs in VASP 6.6.1, with our own scripts for the search, the relaxations and the size correction", "known_error": "As it's run here, against 16 measured levels of s and p elements on a site (13 in Si or Ge), this method was 0.10 eV off on average, or 10% of the gap (42% at worst), and mostly too high, where guessing mid-gap is 31% off. That passed our mark. It gave no value for 2 more. The tests of the method as it's run here weren't blind: the calculation, and our rules for which values count, were refined after results on those cases had been seen, though nothing was fitted to them. Localised holes have come out over 1 eV too deep, which for Li in MgO is over 150% of the measured depth."}, "values": {"host_band_gap_eV": 7.46, "stable_charges": [3, 2, 1, 0, -1, -2], "transition_levels": [{"charges": "+3/+2", "above_valence_band_eV": 0.02, "below_conduction_band_eV": 7.44}, {"charges": "+2/+1", "above_valence_band_eV": 0.27, "below_conduction_band_eV": 7.19}, {"charges": "+1/0", "above_valence_band_eV": 1.43, "below_conduction_band_eV": 6.03}, {"charges": "0/-1", "above_valence_band_eV": 1.99, "below_conduction_band_eV": 5.47}, {"charges": "-1/-2", "above_valence_band_eV": 2.73, "below_conduction_band_eV": 4.73}], "capture_of_a_carrier": {"charge_before": -1, "captures": "electron", "zero_phonon_line_eV": 4.73, "relaxation_energy_eV": 0.83, "mean_phonon_energy_meV": 115, "huang_rhys_factor": 7.2, "classical_barrier_to_nonradiative_capture_eV": 4.62, "emission_peak_if_radiative_eV": 3.91, "emission_width_at_300_K_eV": 0.73}}}}, "agreement": "The functionals r²SCAN, HSE06 and DD-RSH-CAM agree that this defect can turn negative (an acceptor level), but not on whether it can also turn positive (a donor level): in r²SCAN it is stable at a charge of 0, −1 and −2; in HSE06 at +1, 0, −1 and −2; in DD-RSH-CAM at +3, +2, +1, 0, −1 and −2. A level counts here however deep it is, and needn't dope the crystal. In r²SCAN a state at a disputed charge isn't counted, so that difference may not be real. Further charges may be stable in r²SCAN. Of the levels that can be compared, (−1/−2) differs most: r²SCAN, HSE06 and DD-RSH-CAM put it 44%, 30% and 37% of the way up their gaps, and differ by 14% of the gap. Levels that aren't settled in r²SCAN are left out of this comparison, and may differ more. These results aren't independent: the hybrids start from r²SCAN's structures and spins, or from each other's, and try no other charge, and r²SCAN takes HSE06's band edges.", "formation_energy_from_the_elements_in_mid_gap": {"about": "The guest comes from its element at 0 K, and any atom that it replaces returns to its own, so no compound limits their chemical potentials. The Fermi level is in the middle of HSE06's gap, and each method has its own lowest charge there. The elements have r²SCAN's structures and magnetic orders in each method, but for weak moments and moves worth under 0.05 eV, and any change that r²SCAN found in a larger supercell is added in each. Unless it's noted otherwise, the r²SCAN and rev-vdW-DF2 values are VASP's, shifted by our DFT code's difference from it on single points in r²SCAN. The HSE06 value comes from the same code and supercells as its levels, with no dispersion forces. The rev-vdW-DF2 value comes from single points in VASP on r²SCAN's structures and spins, at each charge within 0.5 eV of the lowest in r²SCAN. HSE06's and rev-vdW-DF2's formation energies haven't been checked against measurements.", "r²SCAN": {"program": "VASP, shifted towards our DFT code", "charge": -2, "energy_eV": 1.64}, "HSE06": {"program": "our DFT code", "charge": -2, "energy_eV": 1.65, "by_charge_with_fermi_level_at_valence_band_top_eV": {"+1": 4.32, "0": 4.75, "−1": 5.73, "−2": 7.44}}, "rev-vdW-DF2": {"program": "VASP, shifted towards our DFT code", "charge": -2, "energy_eV": 1.26}, "agreement": {"on_the_sign": "they agree", "spread_eV": 0.39, "spread_as_percent_of_the_mean_size": 26}}, "explaining_quantities": {"about": "These are for the first supercell, and the charges that came out stable, except those whose energy is only an estimate. Each functional relaxes from the last one's structure, and stops once it's predicted to gain under 8 meV more (16 in r²SCAN, after its first step), so distances may be a few hundredths of an Å off its own minimum, or still the last one's. One k-point can split bonds that should be equal, by as much as 6% for a soft centre in a narrow gap, and so a splitting of that size doesn't show a real distortion. A guest's move off its site may be false too. Orbitals are Kohn–Sham ones at the supercell's one k-point, which misses the band edges, and count from that functional's own valence-band top with no correction for the cell's charge, so they aren't transition levels. The nearest atoms needn't all be bonded.", "host_band_edges_on_r²SCAN's_structure_with_the_mean_potentials_aligned": {"r²SCAN": {"valence_band_top_eV": 0.0, "conduction_band_bottom_eV": 4.94}, "HSE06": {"valence_band_top_eV": -0.61, "conduction_band_bottom_eV": 5.17}}, "host_static_permittivity_in_r²SCAN_principal_values": [5.0, 5.1, 8.9], "r²SCAN": {"moments_and_shares": "within VASP's atomic spheres", "nearest_atoms_of_the_replaced_atom_Å": {"N": [1.69, 1.72, 1.73, 1.73]}, "by_charge": {"+2": {"is_settled": false, "nearest_atoms_Å": {"N": [1.56, 1.58, 1.76, 2.51]}, "guest_off_its_site_Å": 0.84, "largest_move_of_a_host_atom_Å": 1.18, "the_cell's_moment_μB": 0, "highest_filled_orbital": {"eV": 0.08, "percent_on_the_guest": 0}, "lowest_empty_orbital": {"eV": 0.86, "percent_on_the_guest": 1}}, "-1": {"nearest_atoms_Å": {"N": [1.69, 1.7, 1.7, 1.81]}, "guest_off_its_site_Å": 0.13, "largest_move_of_a_host_atom_Å": 0.15, "percent_of_the_trapped_carrier_on_the_guest": 0}, "-2": {"nearest_atoms_Å": {"N": [1.69, 1.74, 1.75, 1.76]}, "guest_off_its_site_Å": 0.02, "largest_move_of_a_host_atom_Å": 0.11, "the_cell's_moment_μB": 0, "highest_filled_orbital": {"eV": 0.72, "percent_on_the_guest": 0}, "lowest_empty_orbital": {"eV": 5.13, "percent_on_the_guest": 0}}}}, "HSE06": {"moments_and_shares": "Hirshfeld's and Voronoi's, in our DFT code", "nearest_atoms_of_the_replaced_atom_Å": {"N": [1.69, 1.72, 1.73, 1.73]}, "by_charge": {"+1": {"nearest_atoms_Å": {"N": [1.66, 1.7, 1.74, 1.74]}, "guest_off_its_site_Å": 0.06, "largest_move_of_a_host_atom_Å": 0.19, "the_cell's_moment_μB": 3, "moment_on_the_guest_μB": 0.05, "highest_filled_orbital": {"eV": 0.12, "percent_on_the_guest": 1}, "lowest_empty_orbital": {"eV": 0.99, "percent_on_the_guest": 1}}, "0": {"nearest_atoms_Å": {"N": [1.67, 1.68, 1.72, 1.76]}, "guest_off_its_site_Å": 0.1, "largest_move_of_a_host_atom_Å": 0.13, "the_cell's_moment_μB": 2, "moment_on_the_guest_μB": 0.03, "highest_filled_orbital": {"eV": 0.25, "percent_on_the_guest": 1}, "lowest_empty_orbital": {"eV": 1.12, "percent_on_the_guest": 1}}, "-1": {"nearest_atoms_Å": {"N": [1.69, 1.7, 1.7, 1.81]}, "guest_off_its_site_Å": 0.13, "largest_move_of_a_host_atom_Å": 0.16, "the_cell's_moment_μB": 1, "moment_on_the_guest_μB": 0.01, "highest_filled_orbital": {"eV": 0.33, "percent_on_the_guest": 1}, "lowest_empty_orbital": {"eV": 1.21, "percent_on_the_guest": 0}}, "-2": {"nearest_atoms_Å": {"N": [1.69, 1.73, 1.74, 1.75]}, "guest_off_its_site_Å": 0.02, "largest_move_of_a_host_atom_Å": 0.11, "the_cell's_moment_μB": 0, "highest_filled_orbital": {"eV": 0.71, "percent_on_the_guest": 1}, "lowest_empty_orbital": {"eV": 6.0, "percent_on_the_guest": 0}}}}, "DD-RSH-CAM": {"moments_and_shares": "Hirshfeld's and Voronoi's, in our DFT code", "nearest_atoms_of_the_replaced_atom_Å": {"N": [1.69, 1.72, 1.73, 1.73]}, "by_charge": {"+3": {"nearest_atoms_Å": {"N": [1.51, 1.63, 1.78, 2.5]}, "guest_off_its_site_Å": 0.78, "largest_move_of_a_host_atom_Å": 1.27, "the_cell's_moment_μB": 1, "moment_on_the_guest_μB": 0.02, "highest_filled_orbital": {"eV": 0.05, "percent_on_the_guest": 2}, "lowest_empty_orbital": {"eV": 3.06, "percent_on_the_guest": 3}}, "+2": {"nearest_atoms_Å": {"N": [1.53, 1.56, 1.84, 2.5]}, "guest_off_its_site_Å": 0.78, "largest_move_of_a_host_atom_Å": 1.26, "the_cell's_moment_μB": 0, "highest_filled_orbital": {"eV": 0.07, "percent_on_the_guest": 1}, "lowest_empty_orbital": {"eV": 3.79, "percent_on_the_guest": 2}}, "+1": {"nearest_atoms_Å": {"N": [1.64, 1.75, 1.75, 1.76]}, "guest_off_its_site_Å": 0.08, "largest_move_of_a_host_atom_Å": 0.16, "the_cell's_moment_μB": 3, "moment_on_the_guest_μB": 0.05, "highest_filled_orbital": {"eV": 0.08, "percent_on_the_guest": 1}, "lowest_empty_orbital": {"eV": 2.97, "percent_on_the_guest": 1}}, "0": {"nearest_atoms_Å": {"N": [1.66, 1.66, 1.78, 1.82]}, "guest_off_its_site_Å": 0.16, "largest_move_of_a_host_atom_Å": 0.11, "the_cell's_moment_μB": 2, "moment_on_the_guest_μB": 0.03, "highest_filled_orbital": {"eV": 0.21, "percent_on_the_guest": 1}, "lowest_empty_orbital": {"eV": 3.14, "percent_on_the_guest": 1}}, "-1": {"nearest_atoms_Å": {"N": [1.69, 1.69, 1.7, 1.91]}, "guest_off_its_site_Å": 0.18, "largest_move_of_a_host_atom_Å": 0.15, "the_cell's_moment_μB": 1, "moment_on_the_guest_μB": 0.01, "highest_filled_orbital": {"eV": 0.33, "percent_on_the_guest": 1}, "lowest_empty_orbital": {"eV": 3.26, "percent_on_the_guest": 0}}, "-2": {"nearest_atoms_Å": {"N": [1.71, 1.74, 1.75, 1.76]}, "guest_off_its_site_Å": 0.02, "largest_move_of_a_host_atom_Å": 0.1, "the_cell's_moment_μB": 0, "highest_filled_orbital": {"eV": 0.72, "percent_on_the_guest": 1}, "lowest_empty_orbital": {"eV": 7.68, "percent_on_the_guest": 0}}}}}, "structure": {"host": {"relaxed_in": "r²SCAN", "relaxed_by": "our DFT code", "cell": {"a": 5.467, "b": 13.926, "c": 4.85}, "sites": [["Si", "8b", 0.097, 0.2023, 0], ["C", "4a", 0, 0, 0.0491], ["N", "8b", 0.0282, 0.0856, 0.0553], ["N", "8b", 0.1257, 0.228, 0.6543]], "starting_structure": "a calculated one from the Materials Project"}, "defect_in_r²SCAN": {"supercell_vectors_Å": [[10.935, 0.0, 0.0], [5.467, -6.963, -7.274], [5.467, 6.963, -7.274]], "the_16_nearest_atoms_from_the_guest_by_charge_Å": {"+2, not settled": [["N", -0.46, -1.37, 0.6], ["N", 0.72, 0.59, -1.27], ["N", 0.53, 0.89, 1.42], ["N", -1.95, 1.1, -1.13], ["N", 1.82, 0.8, 1.53], ["Si", -0.45, 1.63, -1.9], ["C", -0.23, -2.54, 0.75], ["Si", 2.21, 0.12, -1.91], ["N", 2.47, -1.53, -1.62], ["Si", -0.23, 1.34, 3.05], ["Si", -3.1, 1.67, 0.01], ["Si", 3.22, 1.51, 0.49], ["N", -0.27, 3.26, -1.54], ["Si", -3.14, 0.12, -1.95], ["N", -3.51, 0.59, 1.28], ["N", 3.51, 0.99, -1.11]], "-1": [["N", 0.12, 0.22, -1.67], ["N", 1.49, 0.25, 0.77], ["N", -1.26, 0.85, 0.77], ["N", -0.34, -1.76, 0.27], ["Si", -1.08, 1.16, -2.38], ["Si", 1.6, -0.11, -2.38], ["Si", 1.61, -0.1, 2.4], ["Si", -1.1, 1.19, 2.4], ["Si", 2.68, 1.18, 0.03], ["Si", -2.73, 1.18, 0.03], ["C", -0.57, -2.94, 0.3], ["N", 0.12, 0.25, 3.2], ["N", -2.62, 0.84, -1.66], ["N", 2.85, 0.85, -1.66], ["N", 2.06, -1.74, -2.19], ["N", -0.79, 2.84, -2.16]], "-2": [["N", -0.37, -1.63, 0.26], ["N", 0.15, 0.33, -1.7], ["N", 1.53, 0.37, 0.76], ["N", -1.23, 1.01, 0.75], ["C", -0.53, -2.8, 0.27], ["Si", 1.64, 0.01, 2.38], ["Si", -1.04, 1.27, -2.38], ["Si", 1.63, 0.0, -2.39], ["Si", -1.07, 1.3, 2.38], ["Si", -2.7, 1.29, 0.02], ["Si", 2.7, 1.29, 0.02], ["N", 0.15, 0.36, 3.19], ["N", -2.59, 0.96, -1.67], ["N", 2.12, -1.62, -2.21], ["N", 2.88, 0.97, -1.67], ["N", -0.75, 2.95, -2.17]]}}}, "notes": {"on all the methods": ["Charges from +4 to −2 were calculated, in a supercell of 84 atoms whose images lie 10.9 Å apart. There, at one mean-value k-point, away from Γ, VASP relaxed 78 defect structures with PBEsol, and then, with r²SCAN, the best at each charge that the defect held. A relaxation stops, often at its first step in the second functional, once it is predicted to gain under 4 meV more in the first or 8 meV in the second (16 after its first step), and that gain is counted. One that runs out of steps may have up to 50 meV left. The size correction (after Kumagai and Oba) uses a static permittivity of 5.0 to 8.9 by axis. Of the structures in PBEsol, 24 began from random distortions, at charges of +2, +1, 0 and −2. Where PBEsol left other forms near the best there, the lowest few were relaxed in r²SCAN too. Last, five in PBEsol began from the best structure of a nearby charge. That stage found no clearly lower state that is counted. Since the first supercell's size can decide between close structures, one more of them, at a charge of +2, was relaxed in r²SCAN in a larger one too. No clearly lower state came of that.", "Only the nearest neighbours are listed, so longer bonds may be left out.", "Every value leaves out spin–orbit coupling, which in r²SCAN hardly changes the host's gap.", "The host was relaxed with its symmetry kept. On a coarser k-mesh that both codes took, VASP's gap with the supercell's PAW files differs from our DFT code's in HSE06 by +0.001 eV (+0.0%), and in DD-RSH-CAM by +0.026 eV (+0.4%).", "DD-RSH-CAM's share of exact exchange comes from the electronic permittivity in r²SCAN, and wasn't made self-consistent. Fitted to the screening in the random-phase approximation on r²SCAN's bands, its inverse range is 1.31 Å⁻¹.", "The search can still miss a lower structure. In 91 settled defects of a random sample, twelve further random starting structures at each charge that they held lowered the least energy at some Fermi level by over 0.1 eV in 11, in r²SCAN's first supercell. The median of those falls was 0.4 eV (17% of the gap), and the largest 1.9 eV. Counting unstable charges too, 27 of 424 states fell by over 0.1 eV. This record's values include no such further random structures.", "To scale any error here, 0.1 eV is 1.7% of this crystal's gap in HSE06. The tests and other runs of ours that the methods' notes cite mostly used earlier builds of the programs."], "on r²SCAN": ["Aligned by the mean electrostatic potential, HSE06's valence-band top lies 0.61 eV below r²SCAN's, and its conduction-band bottom 0.23 eV above r²SCAN's, whose gap is 4.94 eV with the supercell's settings. Unless it is said below, a deep level stays put while those edges move, so its depth changes by that edge's shift.", "With r²SCAN, VASP also relaxed the states that are stable or nearly so in a larger supercell, of 168 atoms whose images lie 13.9 Å apart, and corrected them likewise. That changed their energies by +0.08 eV at +2, +0.03 eV at −1 with the hole trapped and +0.10 eV at −2. The results include those changes, while the structures and the relaxation that follows a capture are the first cell's. Any other charge takes the change of the nearest one that was repeated without a trapped carrier. Counting from the valence-band top, the first cell alone gave (+2/0) not settled; (0/−1) not settled; (−1/−2) at 2.47 eV.", "The level (0/−1) isn't given: a further hole may well be held like the one before it, but this method can't show how deeply. At the level (−1/−2) the hole is localised on and around one N (one with 1 Be and 1 C neighbours). Its energy is taken from the orbital that it empties, in the distorted cell with that orbital filled, since r²SCAN would spread it out, and moves with the valence-band top from r²SCAN to HSE06.", "At a charge of −2, it has 4 N at 1.69 to 1.76 Å, where Si had 4 N at 1.69 to 1.73 Å. At a charge of +2, it has 3 N at 1.56 to 1.76 Å, where Si had 4 N at 1.69 to 1.73 Å (of which 1 N is now 2.51 Å away), and lies 0.8 Å off the site, and one N atom has moved 1.2 Å off its site, and two N have formed a bond of 1.30 Å. At a charge of −1 the defect has the localised hole. 45% of its orbital is on one N, with 40% on another N nearby. The first N's bond to C, of 1.19 Å, lengthens by 0.02 Å, and its bond to Be, of 1.69 Å, lengthens by 0.12 Å.", "By these energies the crystal can't form from N₂ at 1000 K and 1 bar (−1.03 eV for N), so, of the growths that its competing phases allow, the one that needs the least of that gas is taken, whether or not it is the best. These energies put the crystal 82 meV per atom above its competing phases of other formulas, so it is taken as level with them, which narrows the chemical potentials' range or fixes them.", "At a charge of −1 the defect can capture an electron from the conduction-band bottom, which frees 3.23 eV. The atoms then move, by 1.1 amu^½ Å in mass-weighted distance, and give 0.73 eV to phonons, so the emission peaks at 2.50 eV. Of that relaxation, 0.27 eV is the correction for the cell's size, mostly for the ions' polarisation beyond it. The motion and its forces are only those within the cell. By the forces that set off that motion, the phonons' mean energy is 113 meV, and so the Huang–Rhys factor is 6.5. That makes the band 0.68 eV wide at half its height in the cold, and 0.69 eV at 300 K. The two states' parabolas cross 2.1 eV up, which is the classical barrier to capture without light. Any error in HSE06's gap passes into these energies. Stiff modes rule the phonons' mean energy, so the Huang–Rhys factor is a lower bound. The electron is taken from its band's edge, though by this method it first traps itself in this crystal, by 1.38 eV, which would lower the zero-phonon line by as much. In our tests of an earlier version of this method in GaN, emission peaks were 0.15 to 0.9 eV too low, or 4 to 26% of its gap.", "These further numbers aren't settled. States at a charge of +1 and 0 aren't counted, since this method can't put a further, loosely held hole on the same footing as the trapped first one. If they are counted, then by r²SCAN's own states, at +3, +2, +1, 0, −1 and −2, without the trapped one, (+2/+1) lies 0.77 eV inside the valence band, (+1/0) lies 0.62 eV above the valence-band top and (0/−1) lies 1.26 eV above the valence-band top.", "By this method a hole also traps itself in the perfect crystal, by 0.30 eV, so no more than the rest of its depth binds it to the defect. Whether a charge more positive than 0 is stable isn't known, since that turns on an energy that this method can't give.", "These numbers aren't settled, and are only for information. With the Fermi level at the valence-band top, the formation energy came out at 3.99 eV at a charge of +2 and 4.24 eV or less at 0. A bound isn't a run's energy, but that of the next charge with a weakly bound carrier added.", "With the Fermi level less than 2.26 eV below the conduction-band bottom its energy is below zero, so it would form until it had pushed the Fermi level back. No growth is in equilibrium with so unstable a crystal. ", "HSE06 often makes so wide a gap too narrow, by a few tenths of an eV or, in the widest, by over 2 eV, so levels may lie further from one edge or both than is given, and one just inside the true gap may be missed. The edges' error also passes into the formation energies of charged states, and of those with a shallow or localised carrier.", "The chemical potentials rest on energies at 0 K in r²SCAN, by our DFT code, of the elements, the host and any competing phases, each relaxed within its symmetry and searched for lower magnetic states in small cells. Those phases were picked from lists of known and predicted crystals by earlier calculations and learned potentials' estimates, so one may have been missed. Unmeasured cells that seem to be only the host with a little of the guest weren't counted.", "The formation energy depends only on the difference between the two chemical potentials, and other pairs may give the same.", "This Be has no valence electron left to give once the defect's charge is −2, so at +2 the further holes are on the host's atoms."], "on HSE06": ["Our DFT code then relaxed the perfect cell and eight of the defect's structures in HSE06, on the same lattice. The perfect cell's atoms moved by up to 0.01 Å, which gained 0.07 eV, and the defect's structures were given the same moves beforehand. The valence-band top and the gap of 5.78 eV are HSE06's by our DFT code for the crystal's own cell, whose atoms were relaxed likewise, but on a k-mesh and with its symmetry kept. That widened the gap by 0.01 eV.", "At each structure's end our DFT code searched for a lower electronic state, with the net spin free. The atoms were held in that search, so it can miss a state that is lower only once they have moved. For the states that count it found none more than 0.03 eV lower.", "At a charge of +3 the defect was also relaxed from the structure and spin that it has in DD-RSH-CAM, which gave no clearly lower state that it holds tightly.", "With r²SCAN, VASP also relaxed the states that are stable or nearly so in a larger supercell, of 168 atoms whose images lie 13.9 Å apart, and corrected them likewise. That changed their energies by +0.08 eV at +2, +0.03 eV at −1 and +0.10 eV at −2. HSE06 wasn't run in that cell, and its energies at those charges are given the same changes. Any other charge takes the change of the nearest one that was repeated without a trapped carrier. Where its own hole is spread and not trapped, that state takes the change of the one without it.", "As the Fermi level rises through the gap, the defect's charge goes from +1 to 0, then −1, then −2. (+1/0) lies 0.44 eV above the valence-band top and 5.35 eV below the conduction-band bottom. (0/−1) lies 0.97 eV above the valence-band top and 4.81 eV below the conduction-band bottom. (−1/−2) lies 1.71 eV above the valence-band top and 4.07 eV below the conduction-band bottom.", "Counting from the valence-band top, the study from r²SCAN's energies, in HSE06's gap of 5.77 eV on r²SCAN's structure, has (+2/0) not settled; (0/−1) not settled; (−1/−2) at 2.54 eV. That study's energy at a charge of −1 isn't plain r²SCAN's, whose self-interaction tends to spread a carrier. The trapped hole's energy is taken from its orbital, as calculated in the same structure without that carrier. Not all of that study's levels are settled.", "At a charge of −2, it has 4 N at 1.69 to 1.75 Å, where Si had 4 N at 1.69 to 1.73 Å. At a charge of −1, with one unpaired electron and 74% of the atoms' spin on two N, it has 4 N at 1.69 to 1.81 Å, where Si had 4 N at 1.69 to 1.73 Å. At a charge of 0, with two unpaired electrons and 68% of the atoms' spin on three N, it has 4 N at 1.67 to 1.76 Å, where Si had 4 N at 1.69 to 1.73 Å. At a charge of +1, with three unpaired electrons and 69% of the atoms' spin on four N, it has 4 N at 1.66 to 1.74 Å, where Si had 4 N at 1.69 to 1.73 Å.", "At a charge of +2 it can rearrange, but the best such structure that was found misses being stable by 0.19 eV where it comes nearest: it has 3 N at 1.55 to 1.79 Å, where Si had 4 N at 1.69 to 1.73 Å (of which 1 N is now 2.51 Å away), and lies 0.8 Å off the site, and one N atom has moved 1.2 Å off its site, and two N have formed a bond of 1.26 Å.", "The defect's own relaxation in HSE06 gained 0.16 eV at +3, 0.10 eV at +2, 0.10 eV at +1, 0.09 eV at 0, 0.01 eV at −1 and 0.01 eV at −2. With self-interaction taken out, the study in r²SCAN traps a hole 2.54 eV from the valence-band top, at a charge of −1. Methods can differ by half an eV or more on such a carrier, even on one structure.", "At a charge of −1 the defect can capture an electron from the conduction-band bottom, which frees 4.07 eV. The atoms then move, by 1.1 amu^½ Å in mass-weighted distance, and give 0.65 eV to phonons, so the emission peaks at 3.43 eV. Of that relaxation, 0.23 eV is the correction for the cell's size, mostly for the ions' polarisation beyond it. The motion and its forces are only those within the cell. By the forces that set off that motion, the phonons' mean energy is 117 meV, and so the Huang–Rhys factor is 5.5. That makes the band 0.65 eV wide at half its height in the cold, and 0.65 eV at 300 K. The two states' parabolas cross 4.5 eV up, which is the classical barrier to capture without light. Any error in HSE06's gap passes into these energies. Stiff modes rule the phonons' mean energy, so the Huang–Rhys factor is a lower bound. This hybrid's light, as it's calculated here, wasn't checked against measurement.", "HSE06 often makes so wide a gap too narrow, by a few tenths of an eV or, in the widest, by over 2 eV, so levels may lie further from one edge or both than is given, and one just inside the true gap may be missed.", "The search can miss holes that are trapped on separate anions, and the hybrid was given a further start for them only where its notes say so, on one choice of atoms. So a state with several holes may lie lower than any here, by some tenths of an eV or more, which would move or add levels on the valence band's side."], "on DD-RSH-CAM": ["Our DFT code then relaxed the perfect cell and seven of the defect's structures in DD-RSH-CAM, on the same lattice. The perfect cell's atoms moved by up to 0.05 Å, which gained 0.36 eV, and the defect's structures were given the same moves beforehand. The valence-band top and the gap of 7.46 eV are DD-RSH-CAM's by our DFT code for the crystal's own cell, whose atoms were relaxed likewise, but on a k-mesh and with its symmetry kept. That widened the gap by 0.04 eV. DD-RSH-CAM's share of exact exchange falls from 100% at short range to 30% at long range, which is the inverse of the crystal's electronic permittivity, and is half way between at 0.4 Å.", "At each structure's end our DFT code searched for a lower electronic state, with the net spin free. The atoms were held in that search, so it can miss a state that is lower only once they have moved. For the states that count it found none more than 0.03 eV lower.", "With r²SCAN, VASP also relaxed the states that are stable or nearly so in a larger supercell, of 168 atoms whose images lie 13.9 Å apart, and corrected them likewise. That changed their energies by +0.08 eV at +2, +0.03 eV at −1 and +0.10 eV at −2. DD-RSH-CAM wasn't run in that cell, and its energies at those charges are given the same changes. Any other charge takes the change of the nearest one that was repeated without a trapped carrier. Where its own hole is spread and not trapped, that state takes the change of the one without it.", "As the Fermi level rises through the gap, the defect's charge goes from +3 to +2, then +1, then 0, then −1, then −2. (+3/+2) lies 0.02 eV above the valence-band top and 7.44 eV below the conduction-band bottom. (+2/+1) lies 0.27 eV above the valence-band top and 7.19 eV below the conduction-band bottom. (+1/0) lies 1.43 eV above the valence-band top and 6.03 eV below the conduction-band bottom. (0/−1) lies 1.99 eV above the valence-band top and 5.47 eV below the conduction-band bottom. (−1/−2) lies 2.73 eV above the valence-band top and 4.73 eV below the conduction-band bottom.", "Counting from the valence-band top, the study from r²SCAN's energies, in HSE06's gap of 5.8 eV, has (+2/0) not settled; (0/−1) not settled; (−1/−2) at 2.54 eV. That puts (−1/−2) 3.23 eV below HSE06's conduction-band bottom. That study's energy at a charge of −1 isn't plain r²SCAN's, whose self-interaction tends to spread a carrier. The trapped hole's energy is taken from its orbital, as calculated in the same structure without that carrier. Not all of that study's levels are settled.", "At a charge of −2, it has 4 N at 1.71 to 1.76 Å, where Si had 4 N at 1.69 to 1.73 Å. At a charge of −1, with one unpaired electron and 84% of the atoms' spin on two N, it has 4 N at 1.69 to 1.91 Å, where Si had 4 N at 1.69 to 1.73 Å. At a charge of 0, with two unpaired electrons and 80% of the atoms' spin on three N, it has 4 N at 1.66 to 1.82 Å, where Si had 4 N at 1.69 to 1.73 Å. At a charge of +1, with three unpaired electrons and 78% of the atoms' spin on four N, it has 4 N at 1.64 to 1.76 Å, where Si had 4 N at 1.69 to 1.73 Å. At a charge of +2, it has 3 N at 1.53 to 1.84 Å, where Si had 4 N at 1.69 to 1.73 Å (of which 1 N is now 2.50 Å away), and lies 0.8 Å off the site, and one N atom has moved 1.3 Å off its site, and two N have formed a bond of 1.23 Å.", "The defect's own relaxation in DD-RSH-CAM gained 0.79 eV at +3, 0.47 eV at +2, 0.40 eV at +1, 0.39 eV at 0, 0.05 eV at −1 and 0.02 eV at −2. With self-interaction taken out, the study in r²SCAN traps a hole 2.54 eV from the valence-band top, at a charge of −1. Methods can differ by half an eV or more on such a carrier, even on one structure.", "At a charge of −1 the defect can capture an electron from the conduction-band bottom, which frees 4.73 eV. The atoms then move, by 1.1 amu^½ Å in mass-weighted distance, and give 0.83 eV to phonons, so the emission peaks at 3.91 eV. Of that relaxation, 0.24 eV is the correction for the cell's size, mostly for the ions' polarisation beyond it. The motion and its forces are only those within the cell. By the forces that set off that motion, the phonons' mean energy is 115 meV, and so the Huang–Rhys factor is 7.2. That makes the band 0.73 eV wide at half its height in the cold, and 0.73 eV at 300 K. The two states' parabolas cross 4.6 eV up, which is the classical barrier to capture without light. Any error in DD-RSH-CAM's gap passes into these energies. Stiff modes rule the phonons' mean energy, so the Huang–Rhys factor is a lower bound. This hybrid's light, as it's calculated here, wasn't checked against measurement.", "That near the valence-band top, and at so high a charge, (+3/+2) and (+2/+1) may not lie in the gap at all, given the error of the correction for the cell's size.", "The search can miss holes that are trapped on separate anions, and the hybrid was given a further start for them only where its notes say so, on one choice of atoms. So a state with several holes may lie lower than any here, by some tenths of an eV or more, which would move or add levels on the valence band's side.", "This Be has no valence electron left to give once the defect's charge is −2, so at +2 the further holes are on the host's atoms."]}, "run_times": ["HSE06 single point, with a search for lower states, in our DFT code, 2 runs (84 atoms): 86 to 262 s each on 8 vCPUs (AMD EPYC).", "HSE06 relaxation, with a search for lower states, in our DFT code, 9 runs (84 atoms): 236 to 2,874 s each on 8 vCPUs (AMD EPYC, Intel Xeon).", "HSE06 band edges of the host in our DFT code (14 atoms): 15 s on 16 vCPUs (AMD EPYC).", "HSE06 relaxation of the host's own cell in our DFT code (14 atoms): 46 s on 8 vCPUs (Intel Xeon).", "HSE06 band edges of the host in our DFT code (14 atoms): 40 s on 8 vCPUs (AMD EPYC).", "DD-RSH-CAM single point, with a search for lower states, in our DFT code, 2 runs (84 atoms): 147 to 283 s each on 8 vCPUs (AMD EPYC).", "DD-RSH-CAM relaxation, with a search for lower states, in our DFT code, 9 runs (84 atoms): 471 to 5,578 s each on 8 vCPUs (AMD EPYC, Intel Xeon).", "DD-RSH-CAM band edges of the host in our DFT code (14 atoms): 22 s on 16 vCPUs (AMD EPYC).", "DD-RSH-CAM relaxation of the host's own cell in our DFT code (14 atoms): 86 s on 8 vCPUs (AMD EPYC).", "DD-RSH-CAM band edges of the host in our DFT code (14 atoms): 120 s on 8 vCPUs (Intel Xeon).", "HSE06 single point of a reference in our DFT code, 2 runs (2 atoms): 10 to 13 s each on 8 vCPUs (AMD EPYC).", "r²SCAN single point, with a search for lower states, in our DFT code, 4 runs (84 atoms): 35 to 118 s each on 8 vCPUs (AMD EPYC, Intel Xeon).", "r²SCAN single point of a reference in our DFT code, 2 runs (2 atoms): 2 to 3 s each on 8 vCPUs (AMD EPYC)."]}